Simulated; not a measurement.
{"formula": "Y4RhSn", "space_group": "C2/c", "property": "Mössbauer parameters", "of": {"nucleus": "119Sn"}, "method": {"name": "r²SCAN", "program": "dft", "known_error": "In our tests its isomer shifts missed 27 measured ones by 0.12 mm/s on average, and its splittings were typically a quarter off, and too large for tin(II)."}, "notes": ["The parameters are for atoms at rest. Velocities are for the γ ray of 23.87 keV. The splitting has the sign of eQVzz, for the excited level's tabulated quadrupole moment Q of −132 mb (Stone, IAEA, INDC(NDS)-0833, 2021).", "The hyperfine field rests on the calculated magnetic order, leaves out its orbital and dipolar parts, and isn't given as a value. At Sb in Pd₂MnSb it was 15% too large (Phys. Rev. C 13, OSTI 7362589).", "The isomer shift is against CaSnO₃ or SnO₂, from the density at the nucleus by a straight line that is fitted to the measured shifts of 27 sites. How well it ranks similar crystals hasn't been tested.", "Spin–orbit coupling is left out, which can move the gradients at and beside Sn. In our tests it moved some heavy elements' by next to nothing, and Bi's in Bi₂Se₃ by over half.", "The gradients are those of the magnetic state, whose order, uneven filling of the orbitals or slight distortion can give a site a gradient or an asymmetry that the structure's symmetry forbids."], "caution": "The crystal's structure or ground state is in some doubt; see the notes after the results.", "structure": {"cell": {"a": 8.954, "b": 13.604, "c": 6.134, "beta": 116.78}, "sites": [["Y", "8f", 0.1134, 0.1766, 0.0749], ["Y", "8f", 0.2184, 0.4318, 0.3281], ["Rh", "4e", 0, 0.0008, 0.25], ["Sn", "4e", 0, 0.6269, 0.25]], "relaxed_in": "r²SCAN", "starting_structure": "a calculated one from the Alexandria database"}, "values": {"sites": {"Sn": {"isomer_shift_mm_per_s": 1.8, "quadrupole_splitting_mm_per_s": -1.16, "Vzz_1e21_V_per_m2": 14.0, "asymmetry": 0.12, "Vzz_axis": "at 64° to its shortest bond (to Y)", "contact_hyperfine_field_T": null}}}, "ground_state": {"method": "r²SCAN", "program": "dft", "energy_above_hull_meV_per_atom": 91, "magnetic_order": "ferromagnetic", "kind_of_order_is_decided_in_this_method": false}, "notes_on_the_results": {"notes": ["At Sn the calculation gives a contact hyperfine field of +1.0 T, counted as positive along the crystal's net spin moment.", "By Löwdin's projections, Sn's valence shell holds 1.38 s and 3.37 p electrons, of which the p orbital along the axis of Vzz holds 1.07 electrons, and the two across it 1.15 each on average. These counts move charge from anions to cations, so they compare only between sites with like neighbours, and to about 0.03 electron. In our tests an imbalance of under 0.2 electron followed the gradient poorly. In a few test crystals an s electron was worth about +3.6 mm/s of shift, and a p electron −0.4.", "The remaining notes are on the crystal's structure and ground state.", "The magnetic order is undecided, since a rougher run with opposed spins, which are slight within the atomic spheres, ended near or below parallel spins and wasn't followed up. DFT often gives a metal weak moments that the real one lacks, so this one's may not be real."]}, "run_times": {"this_property": ["r²SCAN single point with electric field gradients, 2 runs (12 atoms, spin-polarised): 3.5 min (288 k-points) and 7.3 min (576 k-points) on 16 vCPUs (Intel Xeon).", "r²SCAN single point, 2 runs (12 atoms, 288 k-points, spin-polarised): 2.5 to 5.7 min each on 16 vCPUs (Intel Xeon).", "Together these used 5.1 vCPU-hours."]}}